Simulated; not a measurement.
{"formula": "SrYGaS4", "space_group": "P2_1/m", "property": "electric field gradients and quadrupole couplings", "method": {"name": "r²SCAN", "program": "dft", "known_error": "In our tests on 74 crystals, 83 quadrupole couplings of various elements lay typically 10% from the measured ones, and within 25% four times in five, though small ones can be far off."}, "notes": ["The gradients are for atoms at rest. Vzz is the tensor's principal value of largest size. A coupling is the size of eQVzz/h, for the isotope's tabulated quadrupole moment Q (Stone, IAEA, INDC(NDS)-0833, 2021). A site's number counts its element's sites in the structure's order.", "The remaining notes are on the crystal's structure and ground state.", "The gap in r²SCAN is typically 20 to 30% too narrow, by our tests."], "caution": "Some of these results are doubtful; see the notes after them.", "structure": {"cell": {"a": 6.512, "b": 6.663, "c": 8.017, "beta": 107.15}, "sites": [["Sr", "2e", 0.2478, 0.25, 0.0599], ["Y", "2e", 0.2223, 0.25, 0.5546], ["Ga", "2e", 0.7606, 0.25, 0.6803], ["S", "2e", 0.5489, 0.25, 0.4052], ["S", "2e", 0.5599, 0.25, 0.8629], ["S", "4f", 0.0019, 0.5051, 0.7292]], "relaxed_in": "r²SCAN", "starting_structure": "a calculated one from the Alexandria database"}, "values": {"sites": {"Sr": {"Vzz_1e21_V_per_m2": -4.18, "asymmetry": 0.52, "isotope": "87Sr", "quadrupole_coupling_size_MHz": 30.9, "highest_NQR_line_MHz": 5.03}, "Y": {"Vzz_1e21_V_per_m2": 7.43, "asymmetry": 0.82}, "Ga": {"Vzz_1e21_V_per_m2": 2.09, "asymmetry": 0.74, "Vzz_axis": "along b", "isotope": "69Ga", "quadrupole_coupling_size_MHz": 8.64, "highest_NQR_line_MHz": 4.69}, "S1": {"Vzz_1e21_V_per_m2": 7.58, "asymmetry": 0.13, "isotope": "33S", "quadrupole_coupling_size_MHz": 12.7, "highest_NQR_line_MHz": 6.38}, "S2": {"Vzz_1e21_V_per_m2": 8.12, "asymmetry": 0.19, "isotope": "33S", "quadrupole_coupling_size_MHz": 13.6, "highest_NQR_line_MHz": 6.86}, "S3": {"Vzz_1e21_V_per_m2": 5.52, "asymmetry": 0.19, "isotope": "33S", "quadrupole_coupling_size_MHz": 9.27, "highest_NQR_line_MHz": 4.66}}}, "ground_state": {"method": "r²SCAN", "program": "dft", "energy_above_hull_meV_per_atom": 83, "magnetic_order": "none"}, "notes_on_the_results": {"notes": ["By Löwdin's projections, Ga's p orbital along the axis of Vzz holds 0.59 electrons, and the two across it 0.62 each on average. These counts move charge from anions to cations, so they compare only between sites with like neighbours, and to about 0.03 electron. In our tests an imbalance of under 0.2 electron followed the gradient poorly.", "Where the asymmetry is near 1, Vzz's sign and axis say little."]}, "run_times": {"this_property": ["r²SCAN single point with electric field gradients (14 atoms, 120 k-points): 20 s on 4 vCPUs (AMD EPYC).", "r²SCAN single point (14 atoms, 120 k-points): 26 s on 4 vCPUs (AMD EPYC).", "Together these used 3.1 vCPU-minutes."]}}